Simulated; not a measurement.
{"series": "Guests put into the same voids of amorphous Ni₅₀Zr₅₀, in which only the guest changes", "guest": "Ni", "host": "amorphous Ni₅₀Zr₅₀", "what": "One extra Ni atom, put in turn into each cell's roomiest void and the roomiest that lies 4.5 Å or more from that, and the lowest way that was found out of the place in which it comes to rest. That can be the site of a host atom, which it has pushed away. These are single hops, often uphill or with neighbours moving too, and not a path across the film.", "method": "Plane-wave PAW DFT in our DFT code, in neutral cells at the host's own lattice, with a Gaussian smearing of 0.1 eV and no vibrational terms. r²SCAN relaxed the atoms to about 0.025 eV/Å, and ran climbing-image elastic bands to 0.06, at the one k-point (¼, ¼, ¼) and without the program's default test that a top has only one unstable direction. Its energies are single points with a search for lower electronic states, on a shifted 2×2×2 mesh, with a smooth cutoff centred on 510 eV, and are extrapolated to no smearing. PBEsol and RPBE have the same structures, scaled to the host's volume in that functional, with no relaxation or search of their own, so a very low barrier can come out negative. They start from r²SCAN's state, or for a foreign guest from V to Ni afresh, with a moment on it.", "search": "The learned potential PET-MAD-S 1.6 let the guest fall, up to six times, to any lower state that it found within 2 Å or behind a barrier under 0.3 eV. It then pulled it in up to 16 directions until it rested in a well 2 Å or more away, and relaxed up to six of those paths. r²SCAN ran up to four of the lowest. From r²SCAN's start, the learned potential PET-MAD then made bands to up to 32 points around the guest, and r²SCAN ran up to three of the lowest. Where r²SCAN met a lower start, both searches proposed again from there, for up to six rounds in all. r²SCAN's lowest band from the last start that moves the guest 1.8 Å or more is given, with any that ends in a well preferred.", "definitions": "The solution energy is the cell's with the guest, less the host's and that of an atom of the guest's element. Where the host relaxed to a lower state once the guest was taken out, that state is the reference (host_settled_by_eV). The barrier is the path's top over its start, and the top over the element is the sum of those two. Any settling of the glass along the path counts in its top and end. An element's reference is its crystal, relaxed in each functional: face-centred cubic Ni (μB an atom: 0.7 in r²SCAN, 0.6 in PBEsol, 0.7 in RPBE). A rate is (kT/h) exp(−barrier/kT), with that prefactor assumed, for a guest that is already at the start. It ignores the hop back, and so is no rate of diffusion. Neighbours lie within 0.45 Å of the sum of the two covalent radii. Charges and volumes are Bader's, and are null where the program warned of unstable basins at or beside the guest, and for Be, whose charges proved erratic. Moments are Hirshfeld's, and in a host that is otherwise no magnet a small one on the cell alone may be an artefact. atoms_near lists those within 3.6 Å of the guest, by their x, y and z from it in Å. band is at the one k-point, and gives each image's distance of the guest from its start in Å, and its energy in eV. Of the other bands, an unfinished one was usually stopped as too high, so its top is no saddle, and one to no well ends under 0.05 eV below its top. band's_warnings are the program's own codes. estimated_change_at_a_relaxed_volume_eV comes from the pressures and the bulk modulus, and isn't included in any value.", "lab_check": "This missed its check. In 16 scored cases in glasses of metals alone, the main method's mean barrier was on average 48% from the measured activation energy of diffusion (Hahn et al., 1987; Dörner and Mehrer, 1991; Sharma et al., 1994; Faupel et al., 2003; Rigoni et al., 2024), and too low in all, where our mark was 20%. So these single hops' barriers and rates shouldn't be taken for those of long-range diffusion. Changes between guests in one glass were off by a mean of 0.18 eV, or 65% of their measured size, and 8 of the 8 over 0.3 eV had the right sign. Ag's mean barrier in CuZr was 32% over a doubtful measurement that we had set aside beforehand. No solution energy was checked.", "known_errors": "Sites differ, so in nitrides and carbides a case's mean solution energy has a standard error of about 0.24 eV (34% of its typical size), and its mean barrier one of 0.23 eV (18%). In other hosts those are 0.16 eV (26%) and 0.18 eV (16%). A missed path leaves a barrier too high, and a missed site leaves a solution energy too high and usually its barrier too low. A settling of the glass that no run exposed counts as binding, and leaves a solution energy too low. The later rounds of the search lowered the first round's top by over 0.1 eV in 161 of 791 voids. In 5% of hops the motion across the top is chiefly the host's, so the barrier of the guest's own step may differ. In 15 cases, a search twice as hard from another seed moved 90 solution energies by a mean of 0.24 eV (31% of their mean size): 22 down and 14 up by over 0.1 eV, and at worst by 2.0. It moved 88 barriers by a mean of 0.29 eV (22% of their mean size): 22 down and 24 up by over 0.1 eV, and at worst by 2.5. It moved those 15 cases' mean barriers by a mean of 0.16 eV (12% of their mean size). Going from the one k-point to the mesh moved 1309 barriers of voids and vacancies by a mean of 0.05 eV (5% of their mean size), and a 3×3×3 mesh then moved 16 voids' barriers by a mean of 0.02 eV (1% of their mean size). VASP's r²SCAN, on the same structures, differed from 23 barriers by a mean of 0.005 eV (0.5% of their mean size). The test of a top's order left 13 voids' barriers unchanged, 12 of them in metallic glasses. Three more, in trial cells of nitrides, gave no comparison, as the repeat found a lower start. No larger cell was tried.", "the_host": {"cells": "3 periodic cells with no surface, chosen from four or five for a low energy and no strong Bragg peak, though so small a cell can be partly ordered or demixed. Learned potentials quenched them from the melt (NEP89, under 1 GPa, at about 1, 20 and 30 K/ps). The learned PET-MAD-S 1.6 annealed each briefly and kept whichever of 380 or more local disturbances, swaps of unlike atoms among them, lowered it, and r²SCAN relaxed it to about zero stress. Such a glass can still settle further, and a deposited film can be more porous, less pure or crystalline.", "atoms_in_a_cell": {"Ni": 50, "Zr": 50}, "in_r²SCAN_without_spin": {"density_g_cm3": 7.52, "one_cell's_rough_bulk_modulus_GPa": 140, "states_at_the_Fermi_level_per_eV_and_atom": 0.84, "mean_Bader_charges_e": {"Ni": -1.28, "Zr": 1.28}}}, "over_the_voids": {"solution_energy_eV": {"count": 6, "mean": {"r²SCAN": -0.4, "PBEsol": -0.45, "RPBE": -0.43}, "r²SCAN's_range": [-0.7, -0.18], "r²SCAN's_standard_error": 0.08, "methods'_agreement_beyond_0.05_eV": {"on_each_member's_sign": {"agree": 6, "disagree": 0}, "on_each_pair's_order": {"agree": 13, "disagree": 0, "too_close_to_tell": 2}}}, "barrier_eV": {"count": 6, "mean": {"r²SCAN": 0.73, "PBEsol": 0.72, "RPBE": 0.67}, "r²SCAN's_range": [0.45, 1.02], "r²SCAN's_standard_error": 0.1, "methods'_agreement_beyond_0.05_eV": {"on_each_member's_sign": {"agree": 6, "disagree": 0}, "on_each_pair's_order": {"agree": 12, "disagree": 0, "too_close_to_tell": 3}}}, "top_over_the_element_eV": {"count": 6, "mean": {"r²SCAN": 0.33, "PBEsol": 0.28, "RPBE": 0.24}, "r²SCAN's_range": [0.01, 0.79], "r²SCAN's_standard_error": 0.12, "methods'_agreement_beyond_0.05_eV": {"on_each_member's_sign": {"agree": 4, "disagree": 0, "too_close_to_tell": 2}, "on_each_pair's_order": {"agree": 13, "disagree": 0, "too_close_to_tell": 2}}}}, "voids": [{"cell": 1, "solution_energy_eV": {"r²SCAN": -0.44, "PBEsol": -0.53, "RPBE": -0.48}, "barrier_eV": {"r²SCAN": 0.45, "PBEsol": 0.45, "RPBE": 0.41}, "top_over_the_element_eV": {"r²SCAN": 0.01, "PBEsol": -0.08, "RPBE": -0.07}, "end_over_start_eV": {"r²SCAN": 0.32, "PBEsol": 0.32, "RPBE": 0.27}, "log10_of_the_hop's_rate_per_s": {"100 °C": {"r²SCAN": 6.9, "PBEsol": 6.8, "RPBE": 7.4, "spread": 0.6}, "400 °C": {"r²SCAN": 9.8, "PBEsol": 9.8, "RPBE": 10.1, "spread": 0.3}}, "in_r²SCAN": {"start's_distance_from_the_void_Å": 0.5, "at_the_start": {"neighbours": {"Ni": {"count": 5, "shortest_Å": 2.37, "mean_Å": 2.53}, "Zr": {"count": 6, "shortest_Å": 2.48, "mean_Å": 2.86}}, "charge_e": -0.78, "volume_Å³": 14.3, "moment_μB": 0.0, "atoms_near": "Ni 2.02 -1.02 -0.71; Ni -1.64 -1.37 1.11; Zr -0.21 2.38 -0.64; Ni -2.29 0.53 -0.85; Zr 1.21 -0.90 2.02; Zr -0.11 -0.22 -2.62; Ni 0.08 -2.64 -0.23; Ni 0.44 1.78 2.01; Zr -1.98 0.95 1.93; Ni 1.96 1.12 -1.93; Zr 2.76 1.47 0.64; Zr -2.39 -2.13 -1.21"}, "host_atoms_displaced_over_1_Å_at_the_start": {}, "rise_in_the_cell's_pressure_on_insertion_GPa": 0.86, "estimated_change_at_a_relaxed_volume_eV": {"solution_energy": -0.03, "barrier": -0.01}, "at_the_top": {"neighbours": {"Ni": {"count": 3, "shortest_Å": 2.39, "mean_Å": 2.4}, "Zr": {"count": 6, "shortest_Å": 2.52, "mean_Å": 2.78}}, "charge_e": -0.95, "volume_Å³": 15.8, "moment_μB": 0.0, "atoms_near": "Ni -1.26 -1.92 0.64; Ni 1.97 1.27 -0.55; Ni -1.91 0.53 1.37; Zr 1.29 -1.16 -1.84; Zr 0.78 1.42 1.97; Zr 2.23 -1.10 1.08; Zr -2.47 -0.39 -1.08; Zr -0.08 1.60 -2.42; Ni -2.06 2.17 -0.59; Zr -0.39 -1.51 2.90; Ni -0.70 -0.75 -3.40"}, "moving_most_across_the_top": "the guest", "at_the_end": {"neighbours": {"Ni": {"count": 3, "shortest_Å": 2.4, "mean_Å": 2.46}, "Zr": {"count": 7, "shortest_Å": 2.5, "mean_Å": 2.83}}, "charge_e": -0.99, "volume_Å³": 16.2, "moment_μB": 0.0}, "jump_Å": 2.35, "neighbours_left_behind": 5, "other_atoms_that_moved_over_1_Å": ["Ni 2.2"], "band": [[0.0, 0.0], [0.3, 0.14], [0.7, 0.19], [1.0, 0.04], [1.2, 0.09], [1.5, 0.28], [1.9, 0.46], [2.1, 0.44], [2.4, 0.38]], "other_bands'_tops_eV": ["0.93", "1.09", "0.76 (unfinished)", "1.08 (unfinished)", "1.09 (unfinished)"], "moved_with_spin": false, "rise_in_the_cell's_pressure_from_start_to_top_GPa": 0.08}}, {"cell": 1, "solution_energy_eV": {"r²SCAN": -0.18, "PBEsol": -0.22, "RPBE": -0.2}, "barrier_eV": {"r²SCAN": 0.64, "PBEsol": 0.61, "RPBE": 0.53}, "top_over_the_element_eV": {"r²SCAN": 0.46, "PBEsol": 0.39, "RPBE": 0.34}, "end_over_start_eV": {"r²SCAN": 0.31, "PBEsol": 0.18, "RPBE": 0.2}, "log10_of_the_hop's_rate_per_s": {"100 °C": {"r²SCAN": 4.2, "PBEsol": 4.7, "RPBE": 5.7, "spread": 1.5}, "400 °C": {"r²SCAN": 8.4, "PBEsol": 8.6, "RPBE": 9.2, "spread": 0.8}}, "in_r²SCAN": {"start's_distance_from_the_void_Å": 0.6, "at_the_start": {"neighbours": {"Ni": {"count": 4, "shortest_Å": 2.36, "mean_Å": 2.41}, "Zr": {"count": 5, "shortest_Å": 2.4, "mean_Å": 2.67}}, "charge_e": -0.98, "volume_Å³": 15.1, "moment_μB": 0.0, "atoms_near": "Ni 0.94 -2.11 -0.47; Ni -0.09 0.84 2.20; Ni 0.82 2.20 0.25; Zr -2.38 -0.28 0.14; Zr 1.51 0.26 -1.90; Ni -0.85 -1.25 -2.08; Zr 2.37 -0.06 1.33; Zr -0.37 -1.84 2.00; Zr -0.94 2.48 -1.53; Zr -1.41 2.91 1.48"}, "host_atoms_displaced_over_1_Å_at_the_start": {}, "rise_in_the_cell's_pressure_on_insertion_GPa": 1.02, "estimated_change_at_a_relaxed_volume_eV": {"solution_energy": -0.04, "barrier": 0.0}, "at_the_top": {"neighbours": {"Ni": {"count": 3, "shortest_Å": 2.36, "mean_Å": 2.53}, "Zr": {"count": 7, "shortest_Å": 2.5, "mean_Å": 2.85}}, "charge_e": -1.15, "volume_Å³": 17.1, "moment_μB": 0.0, "atoms_near": "Ni 0.77 1.92 -1.12; Ni 0.16 1.75 1.64; Zr -1.96 -0.74 -1.37; Zr -0.36 -2.40 0.74; Zr 2.48 -0.63 0.07; Ni 0.73 -2.20 -1.65; Zr -2.06 0.19 2.00; Zr -1.52 2.50 -0.03; Ni 2.34 1.69 1.02; Zr 1.24 -0.11 -2.97; Zr 0.74 -0.37 3.22"}, "moving_most_across_the_top": "Ni, 2.4 Å from the guest", "at_the_end": {"neighbours": {"Ni": {"count": 3, "shortest_Å": 2.37, "mean_Å": 2.4}, "Zr": {"count": 6, "shortest_Å": 2.57, "mean_Å": 2.69}}, "charge_e": -1.27, "volume_Å³": 16.8, "moment_μB": 0.0}, "jump_Å": 2.17, "neighbours_left_behind": 4, "other_atoms_that_moved_over_1_Å": ["Ni 2.2", "Zr 1.2"], "band": [[0.0, 0.0], [0.2, 0.17], [0.5, 0.25], [0.8, 0.11], [1.1, 0.28], [1.4, 0.56], [1.6, 0.51], [2.0, 0.27], [2.2, 0.23]], "other_bands'_tops_eV": ["0.60", "0.75", "0.86", "0.70 (unfinished)", "0.89 (unfinished)"], "moved_with_spin": false, "rise_in_the_cell's_pressure_from_start_to_top_GPa": -0.02}}, {"cell": 2, "doubts": ["Some of these results are doubtful; see the notes after them."], "solution_energy_eV": {"r²SCAN": -0.7, "PBEsol": -0.78, "RPBE": -0.75}, "barrier_eV": {"r²SCAN": 0.86, "PBEsol": 0.86, "RPBE": 0.79}, "top_over_the_element_eV": {"r²SCAN": 0.16, "PBEsol": 0.08, "RPBE": 0.03}, "end_over_start_eV": {"r²SCAN": 0.82, "PBEsol": 0.79, "RPBE": 0.75}, "log10_of_the_hop's_rate_per_s": {"100 °C": {"r²SCAN": 1.2, "PBEsol": 1.2, "RPBE": 2.2, "spread": 1.0}, "400 °C": {"r²SCAN": 6.7, "PBEsol": 6.7, "RPBE": 7.2, "spread": 0.5}}, "in_r²SCAN": {"start's_distance_from_the_void_Å": 0.9, "at_the_start": {"neighbours": {"Ni": {"count": 3, "shortest_Å": 2.33, "mean_Å": 2.55}, "Zr": {"count": 6, "shortest_Å": 2.55, "mean_Å": 2.65}}, "charge_e": -1.24, "volume_Å³": 16.6, "moment_μB": 0.0, "atoms_near": "Ni 1.44 0.16 1.83; Zr -1.04 2.28 -0.47; Zr -2.26 -0.85 -0.89; Zr 2.50 -0.40 -0.49; Ni 1.58 1.92 -0.82; Zr 0.19 0.13 -2.61; Ni 0.09 -2.26 -1.46; Zr -1.74 0.06 2.15; Zr 0.54 -2.52 1.15; Ni 0.58 2.63 1.56"}, "host_atoms_displaced_over_1_Å_at_the_start": {"Ni": 1}, "rise_in_the_cell's_pressure_on_insertion_GPa": 0.74, "estimated_change_at_a_relaxed_volume_eV": {"solution_energy": -0.02, "barrier": -0.01}, "at_the_top": {"neighbours": {"Ni": {"count": 2, "shortest_Å": 2.36, "mean_Å": 2.48}, "Zr": {"count": 5, "shortest_Å": 2.42, "mean_Å": 2.56}}, "charge_e": -1.08, "volume_Å³": 16.3, "moment_μB": 0.0, "atoms_near": "Ni -0.15 -0.44 2.31; Zr -0.86 1.37 -1.80; Zr 2.21 -0.86 0.59; Zr -0.35 -2.12 -1.43; Ni 1.56 -0.28 -2.07; Zr -0.55 2.16 1.47; Zr -2.46 -0.35 1.06; Ni -2.45 -0.71 -1.53; Ni 1.99 2.25 0.63; Zr -0.66 -3.16 1.50"}, "moving_most_across_the_top": "the guest", "at_the_end": {"neighbours": {"Ni": {"count": 2, "shortest_Å": 2.29, "mean_Å": 2.4}, "Zr": {"count": 6, "shortest_Å": 2.42, "mean_Å": 2.64}}, "charge_e": -1.16, "volume_Å³": 16.2, "moment_μB": 0.0}, "jump_Å": 3.47, "neighbours_left_behind": 6, "other_atoms_that_moved_over_1_Å": ["Ni 1.0"], "band": [[0.0, 0.0], [0.3, 0.14], [0.8, 0.4], [1.4, 0.41], [2.0, 0.75], [2.6, 0.9], [3.0, 0.87], [3.5, 0.85]], "other_bands'_tops_eV": ["0.90", "1.42", "1.44 (unfinished)", "1.45 (unfinished)", "1.65 (unfinished)"], "moved_with_spin": false, "rise_in_the_cell's_pressure_from_start_to_top_GPa": 0.12}, "notes_on_the_results": {"doubts": ["The end lies under 0.05 eV below the top, on the band or in the single points, so the guest may fall straight back."]}}, {"cell": 2, "solution_energy_eV": {"r²SCAN": -0.5, "PBEsol": -0.53, "RPBE": -0.51}, "barrier_eV": {"r²SCAN": 0.94, "PBEsol": 0.84, "RPBE": 0.85}, "top_over_the_element_eV": {"r²SCAN": 0.44, "PBEsol": 0.31, "RPBE": 0.34}, "end_over_start_eV": {"r²SCAN": 0.33, "PBEsol": 0.23, "RPBE": 0.23}, "log10_of_the_hop's_rate_per_s": {"100 °C": {"r²SCAN": 0.2, "PBEsol": 1.6, "RPBE": 1.3, "spread": 1.4}, "400 °C": {"r²SCAN": 6.1, "PBEsol": 6.9, "RPBE": 6.7, "spread": 0.8}}, "in_r²SCAN": {"start's_distance_from_the_void_Å": 0.5, "at_the_start": {"neighbours": {"Ni": {"count": 4, "shortest_Å": 2.45, "mean_Å": 2.63}, "Zr": {"count": 7, "shortest_Å": 2.4, "mean_Å": 2.81}}, "charge_e": -1.19, "volume_Å³": 16.9, "moment_μB": 0.0, "atoms_near": "Zr -0.64 2.18 -0.78; Ni -2.42 -0.36 -0.03; Zr 2.32 -0.77 0.38; Ni 0.75 -0.08 2.48; Zr -0.74 -2.02 1.56; Ni 1.97 1.69 -0.63; Zr -0.41 -1.92 -1.83; Ni -1.69 0.20 -2.23; Zr -1.83 0.93 2.06; Zr 1.38 0.52 -2.84; Zr 1.36 2.50 1.74"}, "host_atoms_displaced_over_1_Å_at_the_start": {}, "rise_in_the_cell's_pressure_on_insertion_GPa": 0.81, "estimated_change_at_a_relaxed_volume_eV": {"solution_energy": -0.02, "barrier": 0.0}, "at_the_top": {"neighbours": {"Ni": {"count": 3, "shortest_Å": 2.36, "mean_Å": 2.61}, "Zr": {"count": 6, "shortest_Å": 2.42, "mean_Å": 2.77}}, "charge_e": -1.03, "volume_Å³": 17.0, "moment_μB": 0.0, "atoms_near": "Ni 0.33 -2.11 0.99; Zr 1.45 1.90 0.35; Zr -1.01 -0.02 -2.34; Ni 1.47 0.51 -2.08; Zr -2.45 -0.74 0.53; Zr -0.13 0.15 2.75; Ni -0.88 2.40 1.30; Zr 1.56 -2.14 -1.33; Ni -2.56 1.56 -0.85; Zr 2.58 -1.08 1.76; Zr -0.60 3.23 -1.39"}, "moving_most_across_the_top": "the guest", "at_the_end": {"neighbours": {"Ni": {"count": 3, "shortest_Å": 2.37, "mean_Å": 2.46}, "Zr": {"count": 6, "shortest_Å": 2.39, "mean_Å": 2.64}}, "charge_e": -1.17, "volume_Å³": 15.6, "moment_μB": 0.0}, "jump_Å": 3.26, "neighbours_left_behind": 7, "other_atoms_that_moved_over_1_Å": [], "band": [[0.0, 0.0], [0.3, 0.14], [0.7, 0.52], [1.5, 0.86], [1.9, 0.82], [2.2, 0.84], [2.3, 0.88], [2.5, 0.78], [2.7, 0.66], [3.0, 0.41], [3.3, 0.3]], "other_bands'_tops_eV": ["0.88", "1.05", "0.74 (to no well)", "1.23 (unfinished)", "1.38 (unfinished)"], "moved_with_spin": false, "rise_in_the_cell's_pressure_from_start_to_top_GPa": 0.05}}, {"cell": 3, "solution_energy_eV": {"r²SCAN": -0.34, "PBEsol": -0.4, "RPBE": -0.39}, "barrier_eV": {"r²SCAN": 0.49, "PBEsol": 0.57, "RPBE": 0.49}, "top_over_the_element_eV": {"r²SCAN": 0.15, "PBEsol": 0.17, "RPBE": 0.09}, "end_over_start_eV": {"r²SCAN": 0.11, "PBEsol": 0.09, "RPBE": 0.11}, "log10_of_the_hop's_rate_per_s": {"100 °C": {"r²SCAN": 6.3, "PBEsol": 5.3, "RPBE": 6.3, "spread": 1.0}, "400 °C": {"r²SCAN": 9.5, "PBEsol": 8.9, "RPBE": 9.5, "spread": 0.6}}, "in_r²SCAN": {"start's_distance_from_the_void_Å": 0.2, "at_the_start": {"neighbours": {"Ni": {"count": 3, "shortest_Å": 2.33, "mean_Å": 2.42}, "Zr": {"count": 6, "shortest_Å": 2.42, "mean_Å": 2.68}}, "charge_e": -1.16, "volume_Å³": 15.7, "moment_μB": 0.0, "atoms_near": "Ni -2.29 0.36 -0.25; Ni -0.76 1.47 -1.76; Zr -0.70 -2.18 0.80; Ni 2.00 -1.52 -0.17; Zr 1.55 0.17 2.01; Zr -0.15 2.48 0.74; Zr 2.07 0.90 -1.29; Zr -0.40 -1.06 -2.38; Zr -2.13 0.37 2.47; Ni -2.41 -2.28 -1.30"}, "host_atoms_displaced_over_1_Å_at_the_start": {}, "rise_in_the_cell's_pressure_on_insertion_GPa": 0.98, "estimated_change_at_a_relaxed_volume_eV": {"solution_energy": -0.03, "barrier": -0.03}, "at_the_top": {"neighbours": {"Ni": {"count": 2, "shortest_Å": 2.36, "mean_Å": 2.41}, "Zr": {"count": 6, "shortest_Å": 2.54, "mean_Å": 2.67}}, "charge_e": -1.21, "volume_Å³": 17.6, "moment_μB": 0.0, "atoms_near": "Ni 1.20 -0.91 1.81; Ni 0.55 -0.07 -2.40; Zr 0.44 2.25 -1.10; Zr -2.04 -0.86 1.29; Zr 0.13 -2.44 -1.16; Zr 0.25 1.42 2.31; Zr 2.59 -0.14 -0.84; Zr -1.90 0.14 -1.96; Ni -0.03 -2.71 1.71; Ni -3.21 1.27 0.31"}, "moving_most_across_the_top": "Ni, 2.4 Å from the guest", "at_the_end": {"neighbours": {"Ni": {"count": 3, "shortest_Å": 2.48, "mean_Å": 2.55}, "Zr": {"count": 7, "shortest_Å": 2.59, "mean_Å": 2.81}}, "charge_e": -1.29, "volume_Å³": 18.5, "moment_μB": 0.0}, "jump_Å": 2.77, "neighbours_left_behind": 5, "other_atoms_that_moved_over_1_Å": ["Ni 2.7", "Ni 1.4"], "band": [[0.0, 0.0], [0.3, 0.16], [0.6, 0.39], [0.9, 0.52], [1.2, 0.5], [1.6, 0.5], [1.9, 0.54], [2.1, 0.48], [2.5, 0.31], [2.7, 0.24], [2.8, 0.17]], "other_bands'_tops_eV": ["0.89 (unfinished)", "0.92 (unfinished)", "1.06 (unfinished)", "1.06 (unfinished)", "1.11 (unfinished)"], "moved_with_spin": false, "rise_in_the_cell's_pressure_from_start_to_top_GPa": 0.32}}, {"cell": 3, "solution_energy_eV": {"r²SCAN": -0.23, "PBEsol": -0.23, "RPBE": -0.26}, "barrier_eV": {"r²SCAN": 1.02, "PBEsol": 1.02, "RPBE": 0.94}, "top_over_the_element_eV": {"r²SCAN": 0.79, "PBEsol": 0.78, "RPBE": 0.67}, "end_over_start_eV": {"r²SCAN": 0.24, "PBEsol": 0.18, "RPBE": 0.17}, "log10_of_the_hop's_rate_per_s": {"100 °C": {"r²SCAN": -0.9, "PBEsol": -0.8, "RPBE": 0.2, "spread": 1.1}, "400 °C": {"r²SCAN": 5.5, "PBEsol": 5.5, "RPBE": 6.1, "spread": 0.6}}, "host_settled_by_eV": {"r²SCAN": 0.12}, "in_r²SCAN": {"start's_distance_from_the_void_Å": 0.9, "at_the_start": {"neighbours": {"Ni": {"count": 4, "shortest_Å": 2.38, "mean_Å": 2.61}, "Zr": {"count": 7, "shortest_Å": 2.5, "mean_Å": 2.87}}, "charge_e": -0.94, "volume_Å³": 16.0, "moment_μB": 0.0}, "host_atoms_displaced_over_1_Å_at_the_start": {"Ni": 1, "Zr": 1}, "rise_in_the_cell's_pressure_on_insertion_GPa": 1.08, "estimated_change_at_a_relaxed_volume_eV": {"solution_energy": -0.05, "barrier": -0.01}, "at_the_top": {"neighbours": {"Ni": {"count": 4, "shortest_Å": 2.29, "mean_Å": 2.61}, "Zr": {"count": 5, "shortest_Å": 2.45, "mean_Å": 2.64}}, "charge_e": -0.94, "volume_Å³": 15.3, "moment_μB": 0.0, "atoms_near": "Ni -1.56 -1.30 1.06; Zr -1.53 1.10 -1.56; Ni 2.30 0.92 -0.21; Zr 0.24 2.15 1.24; Zr 1.87 -1.55 0.74; Zr 1.14 -0.61 -2.45; Ni 0.90 -0.08 2.66; Ni 0.80 2.27 -1.56; Zr -0.69 -2.71 -0.96; Ni -2.86 0.81 0.66; Ni -2.94 -1.08 -1.15; Zr -1.59 0.22 3.07; Ni -1.35 -0.95 -3.19"}, "moving_most_across_the_top": "Ni, 2.3 Å from the guest", "at_the_end": {"neighbours": {"Ni": {"count": 5, "shortest_Å": 2.42, "mean_Å": 2.57}, "Zr": {"count": 6, "shortest_Å": 2.59, "mean_Å": 2.81}}, "charge_e": -0.93, "volume_Å³": 16.0, "moment_μB": 0.0}, "jump_Å": 2.7, "neighbours_left_behind": 6, "other_atoms_that_moved_over_1_Å": ["Ni 2.8", "Zr 1.1"], "band": [[0.0, 0.0], [0.2, 0.1], [0.5, 0.4], [0.8, 0.77], [1.2, 1.02], [1.5], [1.9, 0.98], [2.1, 0.8], [2.3, 0.66], [2.6, 0.44], [2.7, 0.34]], "other_bands'_tops_eV": ["1.13", "1.15", "1.19", "1.42 (unfinished)", "1.47 (unfinished)"], "moved_with_spin": false, "rise_in_the_cell's_pressure_from_start_to_top_GPa": 0.07}}], "run_times": ["a search for paths on the learned potential PET-MAD-S 1.6 (101 atoms): 1,469 s on 16 vCPUs (Intel Xeon).", "r²SCAN relaxations and elastic bands in our DFT code, for a guest in a void, 12 runs (101 atoms): 56 to 109 s each on one H200.", "searches for saddles and their ends with the learned potential PET-MAD, and not DFT, 6 runs (101 atoms): 1,353 to 4,875 s each on 16 vCPUs (AMD EPYC, Intel Xeon).", "searches for lower electronic states, and single points in r²SCAN, PBEsol and RPBE, in our DFT code, 10 runs (100 to 101 atoms): 38 to 140 s each on one H200.", "r²SCAN relaxation of an element's crystal in our DFT code (1 atoms): 7 s on 8 vCPUs (AMD EPYC).", "PBEsol relaxation of an element's crystal in our DFT code (1 atoms): 7 s on 8 vCPUs (AMD EPYC).", "RPBE relaxation of an element's crystal in our DFT code (1 atoms): 8 s on 8 vCPUs (AMD EPYC)."]}